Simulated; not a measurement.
{"formula": "Cs2LiVO4", "space_group": "Cmc2_1", "property": "spin–orbit splittings at the band edges", "method": {"name": "r²SCAN with spin–orbit coupling", "program": "dft", "known_error": "In our tests on 11 semiconductors with no atom heavier than tellurium, r²SCAN's split-off energies were typically 5% under the measured ones (in Carrier and Wei, arXiv:cond-mat/0403409), while its gaps are usually too narrow, and its spin splittings have had only one test against measurement (Sakano et al., arXiv:1205.3005)."}, "notes": ["The bands, and so the gap, were made self-consistent with spin–orbit coupling, with no atom moved.", "Coordinates of k are in the reciprocal axes of the conventional cell.", "The remaining notes are on the crystal's structure and ground state.", "In a chromate or an alkali metal's vanadate, the gap in r²SCAN can be too wide, as four were by 15 to 23% in our tests."], "structure": {"cell": {"a": 6.029, "b": 12.244, "c": 8.2}, "sites": [["Cs", "4a", 0, 0.0704, 0], ["Cs", "4a", 0, 0.3935, 0.1363], ["Li", "4a", 0, 0.2044, 0.4144], ["V", "4a", 0, 0.2999, 0.6961], ["O", "4a", 0, 0.1629, 0.6508], ["O", "4a", 0, 0.3612, 0.5084], ["O", "8b", 0.2344, 0.3356, 0.8021]], "relaxed_in": "r²SCAN", "starting_structure": "a measured one from the Crystallography Open Database"}, "values": {"r²SCAN_gap_without_the_coupling_eV": 4.41, "r²SCAN_gap_with_the_coupling_eV": 4.41, "valence_top_at": "near k = (0, 0.67, 0)", "conduction_bottom_at": "zone-boundary point k = (0.5, 0.5, 0)", "valence_spin_splitting_meV": 3, "valence_spin_splitting_coefficient_α_eV_Å": "under 0.05", "conduction_spin_splitting_meV": 0, "conduction_spin_splitting_coefficient_α_eV_Å": "under 0.05"}, "measured": ["Measured: band gap 3.7 eV (orthorhombic Cmc21, powder, UV-vis-NIR diffuse reflectance).", "Measured: optical gap 3.7 eV (at an unstated temperature, by diffuse reflectance, on a polycrystalline sample)."], "ground_state": {"method": "r²SCAN", "program": "dft", "energy_above_hull_meV_per_atom": 0, "magnetic_order": "none"}, "notes_on_the_results": {"notes": ["Without the coupling, neither edge is a threefold level that lies clear of the other bands, so no split-off energy is given.", "Spins at the valence edge: the band's two branches lie 2.8 meV apart. The edge lies 0.171 Å⁻¹ from the zone-boundary point k = (0, 1, 0), where time reversal makes them meet, and 2.2 meV higher than the band there. Near that point they have no splitting that is linear in k, or one with a coefficient under 0.05 eV Å. The fit gives about 0.021, which is too small to be resolved here.", "Spins at the conduction edge: the band's two branches lie within 1 meV of each other. Near the zone-boundary point k = (0.5, 0.5, 0) they have no splitting that is linear in k, or one with a coefficient under 0.05 eV Å. The fit gives about 0.012, which is too small to be resolved here."]}, "run_times": {"this_property": ["r²SCAN+SOC single point with band energies (16 atoms, 45 k-points, with a search for the band edges over many further k-points): 52 s on 16 vCPUs (AMD EPYC)."]}}